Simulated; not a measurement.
{"formula": "C11H13ClN2O2", "space_group": "P2_1", "property": "point defect", "of": {"defect": "S on O's site", "site": ["O", "2a", 0.4092, 0.2148, 0.9313]}, "method": {"name": "r²SCAN+rVV10 supercell at one k-point, searched from several starting structures in PBEsol, relaxed in VASP, given its energies by single points in our DFT code, corrected for its size, and set against HSE06's band edges", "program": "VASP 6.6.1 for the supercells' structures, with our DFT code for their energies, our DFT code for the band edges and the permittivity, and pydefect 0.10.1 for the correction", "known_error": "This sort of defect wasn't checked systematically, but donors' levels deeper than 0.1 eV were 0.4 eV from measured ones on average, and anion vacancies' 0.6 eV; formation energies were 0.5 eV off for Schottky and Frenkel pairs, nearly all in halides, and a like calculation of neutral oxygen vacancies was 0.8 eV off. All those tests but the oxygen vacancies' had VASP's energies for the supercells, and not our DFT code's. The cells weren't relaxed again in our DFT code, which would usually change the energies only slightly."}, "notes": ["Charges from +2 to −2 were calculated, in a supercell of 116 atoms whose images lie 9.1 Å apart. There, at one mean-value k-point, away from Γ, VASP relaxed 16 defect structures with PBEsol, and then, with r²SCAN+rVV10, the best at each charge that the defect held. A relaxation stops, often at its first step in the second functional, once it is predicted to gain under 4 meV more in the first or 8 meV in the second, and that gain is counted. One that runs out of steps may have up to 50 meV left. The size correction (after Kumagai and Oba) uses a static permittivity of 3.5 to 4.1 by axis. Of two sites it is on the one that is lowest at a charge of 0, by 0.16 eV in PBEsol. Its other charges were started only there, and on another site its levels may differ.", "An electron that might trap itself beside it wasn't sought. Only the nearest neighbours are listed, so longer bonds may be left out. HSE06 often makes so wide a gap too narrow, by a few tenths of an eV or, in the widest, by over 2 eV, so levels may lie further from one edge or both than is given, and one just inside the true gap may be missed. The edges' error also passes into the formation energies of charged states, and of those with a shallow or localised carrier.", "The remaining notes are on the crystal's structure and ground state.", "In a crystal of molecules, the gap in r²SCAN+rVV10 was typically 35 to 45% narrower than by G₀W₀ in our tests."], "caution": "Some of these results are doubtful; see the notes after them.", "structure": {"cell": {"a": 7.394, "b": 5.247, "c": 14.329, "beta": 99.12}, "sites": [["C", "2a", 0.0016, 0, 0.3384], ["C", "2a", 0.0213, 0.7832, 0.3986], ["C", "2a", 0.1562, 0.1463, 0.3293], ["C", "2a", 0.188, 0.5172, 0.7023], ["C", "2a", 0.1899, 0.7095, 0.4492], ["C", "2a", 0.2738, 0.3148, 0.6666], ["C", "2a", 0.2721, 0.7167, 0.7703], ["C", "2a", 0.3089, 0.6305, 0.8737], ["C", "2a", 0.3237, 0.0728, 0.3791], ["C", "2a", 0.3408, 0.8577, 0.4383], ["C", "2a", 0.4406, 0.4081, 0.89], ["H", "2a", 0.0415, 0.7051, 0.8927], ["H", "2a", 0.079, 0.3917, 0.8775], ["H", "2a", 0.1545, 0.532, 0.9799], ["H", "2a", 0.1463, 0.312, 0.2837], ["H", "2a", 0.1787, 0.0233, 0.5677], ["H", "2a", 0.1825, 0.8834, 0.7663], ["H", "2a", 0.2031, 0.5415, 0.4938], ["H", "2a", 0.323, 0.8082, 0.1365], ["H", "2a", 0.3692, 0.7897, 0.917], ["H", "2a", 0.4035, 0.7816, 0.7535], ["H", "2a", 0.4163, 0.2605, 0.6793], ["H", "2a", 0.4451, 0.1823, 0.372], ["H", "2a", 0.4746, 0.8054, 0.4758], ["O", "2a", 0.4092, 0.2148, 0.9313], ["O", "2a", 0.4101, 0.9544, 0.1467], ["N", "2a", 0.1361, 0.5588, 0.9072], ["N", "2a", 0.1487, 0.1752, 0.6062], ["Cl", "2a", 0.111, 0.5607, 0.1247]], "relaxed_in": "r²SCAN+rVV10", "starting_structure": "a measured one from the Crystallography Open Database"}, "values": {"host_band_gap_eV": 4.17, "stable_charges": [0], "further_charges_may_be_stable": true, "transition_levels": [], "formation_energy_with_fermi_level_at_valence_band_top_eV": {"0": 0.84}, "formation_energy_with_fermi_level_in_mid_gap_eV": 0.84, "growth_for_these_energies": {"chemical_potentials_from_elements_at_0_K_eV": {"S": -0.45, "O": -2.56}, "in_equilibrium_with": ["the phases into which the crystal would decompose, in its place", "elemental C", "solid CH₄ from the Materials Project", "solid H₂O from the Materials Project", "solid NH₃·H₂O", "solid (NH₄)₂S from OQMD"]}}, "ground_state": {"method": "r²SCAN+rVV10", "program": "our DFT code", "energy_above_hull_meV_per_atom": 155, "magnetic_order": "none"}, "notes_on_the_results": {"notes": ["Aligned by the mean electrostatic potential, HSE06's valence-band top lies 0.34 eV below r²SCAN+rVV10's, and its conduction-band bottom 0.36 eV above r²SCAN+rVV10's, whose gap is 3.47 eV with the supercell's settings. Unless it is said below, a deep level stays put while those edges move, so its depth changes by that edge's shift.", "The formation energies and levels are from single points in our DFT code with r²SCAN+rVV10, at the same k-point, on the structures that VASP relaxed: the perfect cell's and the defect's at charges of 0, −1 and −2. The elements' energies are our DFT code's too, as the chemical potentials are. The structures, the spins, the orbitals that decide which states count and the relaxation that follows a capture are VASP's. So are r²SCAN's own gap and band edges above.", "At a charge of 0, it has 1 C at 1.63 Å, where O had 1 C at 1.21 Å, and lies 0.4 Å off the site. At a charge of −1, with one unpaired electron and 52% of the atoms' spin on one C, it has 1 C at 1.69 Å, where O had 1 C at 1.21 Å, and lies 0.4 Å off the site.", "By these energies the crystal can't form from Cl₂, H₂, N₂ and O₂ at 1000 K and 1 bar (−1.20 eV for Cl, −0.71 eV for H, −1.03 eV for N and −1.10 eV for O), so, of the growths that its competing phases allow, the one that needs the least of those gases is taken, whether or not it is the best. These energies put the crystal 155 meV per atom above its competing phases of other formulas, so it is taken as level with them, which narrows the chemical potentials' range or fixes them.", "The following capture's numbers are only for information, and aren't settled, since the energy of one of its two charges isn't. At a charge of −1 the defect can capture a hole from the valence-band top, which frees 3.76 eV. The atoms then move, by 2.8 amu^½ Å in mass-weighted distance, and give 0.56 eV to phonons, so the emission peaks at 3.19 eV. Of that relaxation, 0.14 eV is the correction for the cell's size, mostly for the ions' polarisation beyond it. The motion and its forces are only those within the cell. By the forces that set off that motion, the phonons' mean energy is 119 meV, and so the Huang–Rhys factor is 4.7. That makes the band 0.61 eV wide at half its height in the cold, and 0.62 eV at 300 K. The two states' parabolas cross 4.5 eV up, which is the classical barrier to capture without light. Any error in HSE06's gap passes into these energies.", "At a charge of −1, but for the move of the conduction-band bottom to HSE06's, electrons are bound hardly more deeply than in the perfect crystal, if at all, and may lie on the host. So that charge isn't counted. Whether a charge more negative than 0 is stable isn't known, since that turns on an energy that this method can't give.", "These numbers aren't settled, and are only for information. With the Fermi level at the valence-band top, the formation energy came out at 4.60 eV at a charge of −1 and 9.96 eV at −2. Counted from the valence-band top, the runs put the level (0/−1) at 3.76 eV.", "No growth is in equilibrium with so unstable a crystal. Its own atoms' chemical potentials are on average 0.16 eV higher than those that are used, and one element's may be many times that, which would shift the formation energies, but not the levels. The supercell's shape and volume were held, and the strain around this S reaches its images, so the formation energies may be too high or too low."]}, "run_times": {"this_property": ["Our DFT code, r²SCAN single point, 2 runs (58 atoms): 9 s (18 k-points) and 27 s (80 k-points) on 16 vCPUs (Intel Xeon).", "Our DFT code, r²SCAN single point with band energies, 4 runs (58 atoms): from 13 s (18 k-points, bands at 12 k-points) to 22 s (18 k-points, bands at 55 k-points) on 16 vCPUs, summing to 71 s.", "Our DFT code, HSE06 single point with band energies (58 atoms, 12 k-points, bands at 3 k-points): 3.3 min on 16 vCPUs (Intel Xeon).", "Our DFT code, r²SCAN DFPT Γ-point phonons, permittivity and Born charges with their ground state (58 atoms, 18 k-points, further k-points of its own for the field's response): 6.6 min on 16 vCPUs (Intel Xeon).", "pydefect, finite-size charge corrections, 15 runs: 2 to 3 s each on 4 vCPUs (AMD EPYC), summing to 34 s.", "Our DFT code, r²SCAN+rVV10 single point, 4 runs (116 atoms, 1 k-point): from 19 s to 60 s (charged cell) on 4 vCPUs (Intel Xeon), summing to 2.6 min.", "Our DFT code, r²SCAN+rVV10 single point with band energies (58 atoms, 32 k-points, bands at 4 k-points): 51 s on 4 vCPUs (Intel Xeon).", "Its runs, timed or not, include those on the perfect crystal, and any on an element, but not those behind its hull of competing phases."]}}